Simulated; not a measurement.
{"formula": "LiHoSe2", "space_group": "R-3m", "property": "electric field gradients and quadrupole couplings", "method": {"name": "r²SCAN", "program": "our DFT code", "known_error": "In our tests on 74 crystals, 83 quadrupole couplings of various elements lay typically 10% from the measured ones, and within 25% four times in five, though small ones can be far off."}, "notes": ["The gradients are for atoms at rest. Vzz is the tensor's principal value of largest size. A coupling is the size of eQVzz/h, for the isotope's tabulated quadrupole moment Q (Stone, IAEA, INDC(NDS)-0833, 2021).", "Any hyperfine field from the 4f moments of Ho is left out.", "The remaining notes are on the crystal's structure and ground state.", "Ho is calculated as trivalent, with its 4f electrons held in the core, so their moment and levels are left out. Its PAW file is pslibrary's, regenerated with an added f projector that was set by agreement with VASP.", "The gap in r²SCAN is typically 20 to 30% too narrow, by our tests."], "caution": "The crystal's structure or ground state is in some doubt; see the notes after the results.", "structure": {"cell": {"a": 4.036, "c": 19.444}, "sites": [["Li", "3a", 0, 0, 0], ["Ho", "3b", 0, 0, 0.5], ["Se", "6c", 0, 0, 0.2501]], "relaxed_in": "r²SCAN", "starting_structure": "a calculated one from the Materials Project"}, "values": {"sites": {"Li": {"Vzz_1e21_V_per_m2": 0.007, "asymmetry": 0.0, "Vzz_axis": "along c", "isotope": "7Li", "quadrupole_coupling_size_MHz": 0.007, "highest_NQR_line_MHz": 0.0035}, "Ho": {"Vzz_1e21_V_per_m2": null}, "Se": {"Vzz_1e21_V_per_m2": -0.34, "asymmetry": 0.0}}}, "ground_state": {"method": "r²SCAN", "program": "our DFT code", "energy_above_hull_meV_per_atom": 0, "magnetic_order_without_4f_moments": "none"}, "notes_on_the_results": {"notes": ["In 10²¹ V/m², Vzz comes out as +0.77 (asymmetry 0.00) at Ho. That isn't given as a value, since the 4f electrons are frozen as a round shell, which leaves out their own gradient.", "The remaining notes are on the crystal's structure and ground state.", "Learned potentials relaxed some other structures of this formula and put them higher, and DFT didn't calculate them, so one may still be lower."]}, "run_times": {"this_property": ["Our DFT code, r²SCAN single point with electric field gradients (4 atoms, 500 k-points): 5 s on 4 vCPUs (AMD EPYC)."]}}